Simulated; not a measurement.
{"formula": "NiO", "space_group": "Fm-3m", "property": "the electronic and static permittivities, Born charges and optical vibrations at Γ", "method": {"name": "the dielectric response, starting from the crystal as relaxed in PBE0", "program": "our DFT code", "run_in": "PBE0", "as_run": ["Our DFT code calculated the response to a field and the vibrations at Γ by perturbation theory in PBE0, for the relaxed crystal, in its magnetic order and averaged over that order's domains."], "by_quantity": ["birefringence: PBE0, of the electrons alone, at long wavelengths; in size", "refractive index: PBE0, of the electrons alone, at long wavelengths"], "in_general": "Perturbation theory gives the electronic permittivity and, except in most magnets, the Born charges. Where it can't take the ground state's functional, another stands in. Harmonic vibrations give the ions' part. Against measurements, r²SCAN's electronic permittivity was typically 5% off (HSE06's 2%), at worst 31% high or 66% low, and the top frequency 3%. Across 120 crystals, r²SCAN's static permittivity was typically 4% off below 20, and 21% above. Our DFT code gives the electrons' response and force constants. A repeat uses VASP. Our own scripts take slopes where runs give only forces or Berry phases, impose symmetry and sum rules, find the modes, and apply Gonze and Lee's formulas."}, "values": {"electronic_permittivity": 5.05, "static_permittivity": 12.2, "refractive_index": 2.248, "birefringence": 0, "lowest_optical_vibration_at_Γ_in_cm⁻¹": 381, "highest_vibration_at_Γ_without_the_longitudinal_shift_in_cm⁻¹": 381, "highest_vibration_at_Γ_with_the_longitudinal_shift_in_cm⁻¹": 593}, "structure": {"cell": {"a": 4.175}, "sites": [["Ni", "4a", 0, 0, 0], ["O", "4b", 0.5, 0.5, 0.5]], "relaxed_in": "PBE0", "starting_structure": "a measured one from the Crystallography Open Database"}, "notes_on_the_results": {"notes": ["Our DFT code calculated the response to a field and the vibrations at Γ by perturbation theory in PBE0, for the relaxed crystal, in its magnetic order and averaged over that order's domains.", "Electronic permittivity ε∞, with the ions held: 5.05. Well below the gap and above the vibrations, the mean gives a refractive index of 2.248.", "Born charges in e, as means over directions: Ni +2.20, O −2.20.", "Static permittivity, with the ions free and the cell held: 12.2. The ions' part comes from the vibration at 381 cm⁻¹, whose kinetic energy is 79% O and 21% Ni.", "Optical vibrations at Γ, without the longitudinal shift, in cm⁻¹: 381* (×3). Those marked * are infrared-active. With the field that a long polar wave brings, the highest frequency in any direction is 593 cm⁻¹."]}, "run_times": {"this_calculation": ["Our DFT code, PBE0 DFPT Γ-point phonons with their ground state (4 atoms, 500 k-points, spin-polarised): 13 min on 16 vCPUs (Intel Xeon).", "Our DFT code, PBE0 single point (4 atoms, 108 k-points, spin-polarised): 10 s on 16 vCPUs (Intel Xeon).", "Our DFT code, PBE0 DFPT permittivity and Born charges with their ground state (4 atoms, 108 k-points, spin-polarised): 31 s on 16 vCPUs (Intel Xeon).", "Together these used 3.6 vCPU-hours."]}}